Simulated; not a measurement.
{"formula": "Cs2AgMg2F7", "space_group": "I4/mmm", "property": "refractive index and optical absorption", "method": {"name": "r²SCAN by independent particles, moved to HSE06's gap, without excitons, local fields, phonons or spin–orbit coupling", "program": "dft", "known_error": "In our tests on 54 crystals with direct gaps over 1.2 eV, it missed the refractive index measured below the gap by 3% on average, while Abbe numbers were about a quarter too high, and absorption near the edge was often only half the measured."}, "notes": ["The onsets rest on HSE06's gap, which is too narrow in such halides, and leave out excitons, which lower a real edge and so take back part of that error. In our tests on five, that gap lay from 1.5 eV under the measured edge of absorption to 0.3 above it.", "The remaining notes are on the crystal's structure and ground state.", "r²SCAN puts Cu's and Ag's filled d levels too high, so such a compound's gap is typically 1 to 2 eV too narrow, and can close."], "caution": "Some of these results are doubtful; see the notes after them.", "structure": {"cell": {"a": 4.065, "c": 22.686}, "sites": [["Cs", "4e", 0, 0, 0.184], ["Ag", "2a", 0, 0, 0], ["Mg", "4e", 0, 0, 0.4155], ["F", "2b", 0, 0, 0.5], ["F", "4e", 0, 0, 0.3279], ["F", "8g", 0, 0.5, 0.0836]], "relaxed_in": "r²SCAN", "starting_structure": "a calculated one from the Alexandria database"}, "values": {"refractive_index_at_long_wavelengths": 1.53, "electronic_permittivity": 2.35, "refractive_index_at_589_nm": 1.54, "birefringence_at_long_wavelengths": 0.002, "birefringence_at_589_nm": 0.002, "abbe_number": 81, "onset_of_direct_absorption_at_1_per_μm_eV": 6.3, "onset_above_band_gap_eV": 0.8, "onset_of_direct_absorption_at_10_per_μm_eV": 7.62, "direct_absorption_at_589_nm_per_μm": 0, "efficiency_of_an_ideal_solar_cell_0.5_μm_thick_by_direct_absorption_percent": 0.0}, "ground_state": {"method": "r²SCAN", "program": "dft", "energy_above_hull_meV_per_atom": 30, "magnetic_order": "none"}, "notes_on_the_results": {"notes": ["Every transition is moved up by 1.56 eV, which makes the least direct gap 5.59 eV, as in HSE06. The band gap in HSE06 is 5.50 eV, and without phonons nothing is absorbed between the two.", "The transition across r²SCAN's least direct gap, at Γ, is forbidden or nearly so: its Kane energy 2|p|²/m is under 0.01 eV. The first transition at that point whose mean Kane energy is 1 eV or more lies 1.54 eV higher.", "Direct absorption that is under 1 per μm, but can still matter in a thick piece, begins at the least direct gap of 5.59 eV.", "Some polarisation reaches 1 per μm at 6.21 eV, and at 7.11 eV all of them do, a spread of 0.90 eV. By axis, it is first reached at 6.21 eV across c and 7.11 eV along c. In between, the strongest absorption falls back to 1.4 per μm, at 7.06 eV.", "Up to 13 eV, the mean ε₂, smoothed by 0.1 eV, has peaks of 0.60 at 8.6 eV and 1.5 at 10.2 eV.", "Spin–orbit coupling, which is left out, narrows the least direct gap by 0.18 eV, and may move the onsets by as much."]}, "run_times": {"this_property": ["HSE06 single point with band energies (12 atoms, 25 k-points, bands at 5 k-points): 9 s on 16 vCPUs (Intel Xeon).", "r²SCAN single point with independent-particle optics (12 atoms, 100 k-points, 50-point k-mesh for the optics, 93 bands, k·p interpolation between the k-points): 38 s on 4 vCPUs (Intel Xeon).", "r²SCAN single point with independent-particle optics (12 atoms, 100 k-points, 1 k-point for the optics, 23 empty bands): 14 s on 4 vCPUs (Intel Xeon).", "Together these used 5.9 vCPU-minutes."]}}